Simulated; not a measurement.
{"formula": "Na2TlNiO4", "space_group": "P2/m", "property": "altermagnetism and spin splitting", "method": {"name": "r²SCAN+U (U = 2.4 eV on Ni)", "program": "dft", "known_error": "Its classing of a given order agreed with a second analysis for all 137 antiferromagnets in our tests, so it is as sure as the calculated order and structure."}, "notes": ["These values belong to the calculated collinear order, which may well not be the real one, and another order would have others.", "The values leave out spin–orbit coupling.", "The remaining notes are on the crystal's structure and ground state.", "r²SCAN+U can choose the wrong magnetic order, or give one to a crystal that really has none."], "caution": "The crystal's structure or ground state is in some doubt; see the notes after the results.", "structure": {"cell": {"a": 5.457, "b": 3.222, "c": 5.615, "beta": 108.14}, "sites": [["Na", "1a", 0, 0, 0], ["Na", "1e", 0.5, 0.5, 0], ["Tl", "1f", 0, 0.5, 0.5], ["Ni", "1g", 0.5, 0, 0.5], ["O", "2m", 0.2848, 0, 0.71], ["O", "2n", 0.2805, 0.5, 0.2912]], "relaxed_in": "r²SCAN+U (U = 2.4 eV on Ni)", "starting_structure": "a calculated one from the Alexandria database"}, "values": {"is_altermagnet": false, "largest_spin_moment_within_a_sphere_μB": 1.12}, "ground_state": {"method": "r²SCAN+U", "program": "dft", "energy_above_hull_meV_per_atom": 92, "magnetic_order": "antiferromagnetic", "kind_of_order_is_decided_in_this_method": false}, "notes_on_the_results": {"notes": ["In the calculated order, spins are opposed in all of the Ni–Ni pairs at 3.22 Å. The real crystal's pattern can be another.", "It isn't an altermagnet, since a translation takes one spin's atoms to the other's, which makes the two spins' bands the same at every k-point. None of the orders that were searched is one.", "The remaining notes are on the crystal's structure and ground state.", "The magnetic order is undecided, since the lowest states are too close to rank with confidence.", "The crystal comes out as a metal with its U, which suits insulators: a U favours moments, and an order of charges or orbitals that would open a gap can be missed."]}}